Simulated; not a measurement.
{"formula": "Rb4SrU3O12", "space_group": "Im-3m", "property": "electric field gradients and quadrupole couplings", "method": {"name": "r²SCAN", "program": "dft", "known_error": "In our tests on 74 crystals, 83 quadrupole couplings of various elements lay typically 10% from the measured ones, and within 25% four times in five, though small ones can be far off."}, "notes": ["The gradients are for atoms at rest. Vzz is the tensor's principal value of largest size. A coupling is the size of eQVzz/h, for the isotope's tabulated quadrupole moment Q (Stone, IAEA, INDC(NDS)-0833, 2021). A site's number counts its element's sites in the structure's order. The gradients are calculated with harder PAW data than usual, which can change the gradients at elements other than U by about a tenth.", "Spin–orbit coupling is left out, which can move the gradients at and beside U. In our tests it moved some heavy elements' by next to nothing, and Bi's in Bi₂Se₃ by over half.", "The remaining notes are on the crystal's structure and ground state.", "Where empty 5f levels set the gap, that in r²SCAN can be far narrower than a hybrid functional's, and we haven't tested it against measurement.", "With spin–orbit coupling a gap in r²SCAN is usually too narrow, so it needn't be nearer the real one than the gap without."], "structure": {"cell": {"a": 8.77}, "sites": [["Rb", "8c", 0.25, 0.25, 0.25], ["Sr", "2a", 0, 0, 0], ["U", "6b", 0, 0.5, 0.5], ["O", "12d", 0.25, 0, 0.5], ["O", "12e", 0.2801, 0, 0]], "relaxed_in": "r²SCAN", "starting_structure": "a calculated one from the Alexandria database"}, "values": {"sites": {"Rb": {"Vzz_1e21_V_per_m2": 3.11, "asymmetry": 0.0, "isotope": "87Rb", "quadrupole_coupling_size_MHz": 10.0, "highest_NQR_line_MHz": 5.02}, "Sr": {"Vzz_1e21_V_per_m2": 0.0}, "U": {"Vzz_1e21_V_per_m2": 36.1, "asymmetry": 0.0, "Vzz_axis": "along ⟨100⟩ (towards a neighbouring O)"}, "O1": {"Vzz_1e21_V_per_m2": 2.5, "asymmetry": 0.0, "isotope": "17O", "quadrupole_coupling_size_MHz": 1.54, "highest_NQR_line_MHz": 0.463}, "O2": {"Vzz_1e21_V_per_m2": 1.5, "asymmetry": 0.0, "isotope": "17O", "quadrupole_coupling_size_MHz": 0.932, "highest_NQR_line_MHz": 0.279}}}, "ground_state": {"method": "r²SCAN", "program": "dft", "energy_above_hull_meV_per_atom": 0, "magnetic_order": "none"}, "notes_on_the_results": {"notes": ["Among the atoms of U, Vzz lies along 3 different directions."]}, "run_times": {"this_property": ["r²SCAN single point with electric field gradients (20 atoms, 5×5×5 k-mesh, 800 eV cutoff): 2.6 min on 4 vCPUs (Intel Xeon)."]}}